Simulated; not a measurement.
{"formula": "Ca3SnS4", "space_group": "P4/mmm", "property": "dielectric response", "method": {"name": "r²SCAN perturbation theory, at 0 K", "program": "dft", "known_error": "In our tests against measurements, in r²SCAN, electronic permittivities of main-group and closed-shell compounds were typically 4% too high (65 crystals)."}, "notes": ["In our tests on crystals that have gaps under 1.5 eV and no Pb or Bi, the electronic permittivity was up to 40% off.", "The indices and the reflectance, at normal incidence, hold well below the gap and above the vibrations, and the polarisability is by Clausius and Mossotti's relation. A single permittivity is a mean over directions, and the single index and the reflectance follow from the mean electronic permittivity. The principal indices are listed lowest first, and the birefringence is their spread.", "Tensors have x along a and y in the plane of a and b, and a Born tensor is that of the atom at its site's listed position, with a row for each direction of the field. An element's sites are numbered in the structure's order.", "The listed frequencies are harmonic, at Γ and transverse, with each degenerate set given once, and a negative one is imaginary. Stability away from Γ wasn't calculated.", "The values leave out spin–orbit coupling."], "caution": "Some of these results are doubtful; see the notes after them.", "values": {"static_permittivity": null, "electronic_permittivity": 9.4, "ionic_permittivity": null, "refractive_index": 3.07, "principal_refractive_indices": [2.424, 3.341, 3.341], "birefringence": 0.916, "reflectance_below_the_gap": 0.258, "electronic_polarisability_Å3_per_formula_unit": 33.2, "static_permittivity_tensor": null, "electronic_permittivity_tensor": [[11.2, 0, 0], [0, 11.2, 0], [0, 0, 5.88]], "born_charges_e": [{"site": "Ca1", "mean": 2.53, "tensor": [[2.37, 0, 0], [0, 2.37, 0], [0, 0, 2.84]]}, {"site": "Ca2", "mean": 2.24}, {"site": "Sn", "mean": 4.78, "tensor": [[5.46, 0, 0], [0, 5.46, 0], [0, 0, 3.41]]}, {"site": "S1", "mean": -2.46, "tensor": [[-2.29, 0, 0], [0, -2.29, 0], [0, 0, -2.8]]}, {"site": "S2", "mean": -4.37, "tensor": [[-5.75, 0, 0], [0, -5.75, 0], [0, 0, -1.61]]}, {"site": "S3", "mean": -2.47, "tensor": [[-2.13, 0, 0], [0, -2.13, 0], [0, 0, -3.16]]}], "infrared_active_frequencies_cm-1": [-43, 63, 91, 112, 168, 207, 220, 227, 228, 265], "permittivity_that_each_adds": null, "other_optical_frequencies_cm-1": [83, 177, 222, 273], "highest_polar_longitudinal_frequency_cm-1": 329}, "structure": {"cell": {"a": 4.05, "c": 11.494}, "sites": [["Ca", "1a", 0, 0, 0], ["Ca", "2h", 0.5, 0.5, 0.2491], ["Sn", "1b", 0, 0, 0.5], ["S", "1c", 0.5, 0.5, 0], ["S", "1d", 0.5, 0.5, 0.5], ["S", "2g", 0, 0, 0.2468]], "relaxed_in": "r²SCAN", "starting_structure": "a calculated one from the Alexandria database"}, "ground_state": {"method": "r²SCAN", "program": "dft", "energy_above_hull_meV_per_atom": 34, "magnetic_order": "none"}, "notes_on_the_results": {"notes": ["The least direct gap is only 0.57 eV in r²SCAN, whose gaps are usually too narrow, so the electronic permittivity and the figures that grow with it may be too large. In our tests r²SCAN's ε∞ was 7% above measurement in GaAs, but 29% in Cu₂O, whose band edge has d states.", "The static permittivity is too unsure to count as a result. A vibration at Γ is imaginary, at 43i cm⁻¹, so in r²SCAN the crystal would distort, unless zero-point motion or heat holds it. The ions' response holds only at a minimum. Moving the atoms along the vibration at 43i cm⁻¹ would lower the space group to Amm2 or Pmm2, or further, depending on how its components are combined. From the electrons and the real vibrations alone, the static permittivity would be 16.1 in the plane of a and b and 21.4 along c, with a mean of 17.9. That leaves out a polar vibration that came out imaginary or at zero, so a real crystal's value may be far higher for a field along that vibration's dipole.", "The lowest optical vibration's kinetic energy is 79% S and 20% Sn, and the highest one's 72% S and 28% Ca.", "By site, the lowest vibration's kinetic energy is 79% S2 and 20% Sn.", "The structure's symmetry forbids piezoelectricity.", "The remaining notes are on the crystal's structure and ground state.", "At its size, the gap in r²SCAN is typically 20 to 40% too narrow, by our tests, and can be under half the real one."]}, "run_times": {"this_property": ["r²SCAN DFPT Γ-point phonons, permittivity and Born charges with their ground state (8 atoms, 196 k-points, 507-point k-mesh for the density and further k-points of its own for the field's response): 2.1 min on 16 vCPUs (Intel Xeon)."]}}